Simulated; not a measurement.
{"formula": "Li2CaPbCl6", "space_group": "R3", "property": "refractive index and optical absorption", "method": {"name": "r²SCAN by independent particles, moved to HSE06's gap, without excitons, local fields, phonons or spin–orbit coupling", "program": "dft", "known_error": "In our tests on 54 crystals with direct gaps over 1.2 eV, it missed the refractive index measured below the gap by 3% on average, while Abbe numbers were about a quarter too high, and absorption near the edge was often only half the measured."}, "notes": ["If p, d or f levels of Pb form a band edge, spin–orbit coupling mixes them, which can shrink the spread between polarisations.", "The onsets share the error of HSE06's gap. In our tests on ten halides of Tl or Pb, HSE06 without spin–orbit coupling missed the measured gap by 0.3 eV on average, either way.", "In our tests on five halides of Tl or Pb, HSE06's gap with the coupling was 0.4 to 1.0 eV narrower than the measured one.", "Coordinates of k are in the reciprocal axes of the conventional cell.", "The remaining notes are on the crystal's structure and ground state.", "Without spin–orbit coupling, the gap in r²SCAN of a halide of Tl or Pb is typically about 10% too narrow.", "With spin–orbit coupling a gap in r²SCAN is usually too narrow, so it needn't be nearer the real one than the gap without."], "caution": "Some of these results are doubtful; see the notes after them.", "values": {"refractive_index_at_long_wavelengths": 1.82, "electronic_permittivity": 3.32, "refractive_index_at_589_nm": 1.86, "refractive_index_at_589_nm_by_polarisation": {"across c": 1.87, "along c": 1.84}, "birefringence_at_long_wavelengths": 0.025, "birefringence_at_589_nm": 0.027, "abbe_number": 30, "onset_of_direct_absorption_at_1_per_μm_eV": 5.15, "onset_above_band_gap_eV": 0.01, "onset_of_direct_absorption_at_10_per_μm_eV": 5.52, "direct_absorption_at_589_nm_per_μm": 0, "efficiency_of_an_ideal_solar_cell_0.5_μm_thick_by_direct_absorption_percent": 0.0}, "structure": {"cell": {"a": 6.8, "c": 18.09}, "sites": [["Li", "3a", 0, 0, 0], ["Li", "3a", 0, 0, 0.4999], ["Ca", "3a", 0, 0, 0.2013], ["Pb", "3a", 0, 0, 0.7065], ["Cl", "9b", 0.007, 0.372, 0.2635], ["Cl", "9b", 0.0097, 0.609, 0.7648]], "relaxed_in": "r²SCAN", "starting_structure": "a calculated one from the Alexandria database"}, "ground_state": {"method": "r²SCAN", "program": "dft", "energy_above_hull_meV_per_atom": 27, "magnetic_order": "none"}, "notes_on_the_results": {"notes": ["Every transition is moved up by 0.58 eV, which makes the least direct gap 5.15 eV, as in HSE06. That is also its band gap.", "The transition across r²SCAN's least direct gap, at the zone-boundary point k = (0, 0, 1.5), is allowed: its Kane energy 2|p|²/m is 1.09 eV, as a mean over polarisations (0.00 across c and 3.3 along c).", "Some polarisation reaches 1 per μm at 5.15 eV, and at 5.42 eV all of them do, a spread of 0.27 eV. By axis, it is first reached at 5.42 eV across c and 5.15 eV along c.", "Up to 12 eV, the mean ε₂, smoothed by 0.1 eV, has peaks of 5.1 at 6.2 eV and 4.9 at 7.1 eV.", "Spin–orbit coupling, which is left out, narrows the least direct gap by 0.62 eV, and may move the onsets by as much."]}, "run_times": {"this_property": ["HSE06 single point with band energies (10 atoms, 25 k-points, bands at 4 k-points): 27 s on 16 vCPUs (Intel Xeon).", "r²SCAN single point with independent-particle optics (10 atoms, 4×4×4 k-mesh, 86 bands, k·p interpolation between the k-points): 46 s on 4 vCPUs (Intel Xeon).", "r²SCAN single point with independent-particle optics (10 atoms, 4×4×4 k-mesh, 1 k-point for the optics, 31 empty bands): 20 s on 4 vCPUs (Intel Xeon).", "Together these used 12 vCPU-minutes."]}}